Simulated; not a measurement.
{"material": "amorphous In₇₄Mg₂₆ oxide", "family": "amorphous oxide semiconductors", "design": {"base": "In", "second": "Mg", "second_percent": 26, "third": null, "third_percent": 0, "fourth": null, "fourth_percent": 0}, "nominal_atomic_percent": {"In": 31.22, "Mg": 10.97, "O": 57.81}, "method": "One cell of this glass, which learned potentials quenched from the melt and DFT then relaxed. One cell's values scatter about the glass's. Springs kept the hot anions from pairing. So fast a quench leaves more disorder than a real glass has, and the composition may really crystallise or unmix. VASP then calculated the cells in r²SCAN+rVV10 at one k-point, without spin. A learned potential proposes how the ions follow a strain or a field, and directions in which it slides are pinned. That can leave one cell's modulus a fifth too high. The moduli are Voigt's averages, an upper bound. Neighbours are counted within 1.32 times the cation's usual distance to its three nearest anions, and their means are over the cations. The mean bond length averages each kind of bond's median. The formation energy is from the elements' crystals and molecules, with no correction. The electrons' responses are plain r²SCAN's. The spectrum is of independent electrons on a finer mesh, with the empty bands raised by HSE06's shift. Tauc's line is fitted where α is 30,000 to 200,000 per cm, and no gap is given where it ends well below the cells' lowest transitions. The index is at 633 nm, from ε∞ in a finite field, with that spectrum's dispersion.", "check_against_measurements": {"summary": "Against measurements on dense films and bulk glasses of oxides and oxynitrides, this method's mean error, and its root-mean-square error in a change, were: density 1% low and 5% (45 cases); Young's modulus 18% low and 21% (29 cases); index 1% high and 3% (34 cases); dielectric constant κ 3% low and 37% (76 cases); Tauc gap 13% low and 23% (31 cases, and 1 with no value). Over amorphous materials of all sorts, they were 1% high and 2% for 50 bond lengths, and 1% high and 13% for 53 coordination numbers. No formation energy or thermal conductivity was compared.", "properties": {"density": {"bar": "met", "least_change_taken_as_resolved": "12%"}, "Young's modulus": {"bar": "missed, with an error in a change of 21% (23% among films), against a bar of 11% and 64% for predicting no change", "least_change_taken_as_resolved": "26%"}, "refractive index": {"bar": "missed, with an error in a change of 4.1% among films, against a bar of 3.5% and 19% for predicting no change", "least_change_taken_as_resolved": "7%"}, "dielectric constant κ": {"bar": "missed, with an error in a change of 37% (45% among films), against a bar of 15% and 90% for predicting no change", "least_change_taken_as_resolved": "57%"}, "mean bond length": {"bar": "missed, with an error in a change of 2.7% among films, against a bar of 2% and 22% for predicting no change", "least_change_taken_as_resolved": "4%"}, "mean coordination number": {"bar": "missed, with an error in a change of 13% (15% among films), against a bar of 10% and 69% for predicting no change", "least_change_taken_as_resolved": "17%"}}}, "atoms_in_the_cell": {"In": 30, "Mg": 11, "O": 56}, "density_g_per_cm3": 6.097, "youngs_modulus_gpa": 115.948, "mean_coordination": 5.463, "mean_bond_length_angstrom": 2.133, "formation_energy_ev_per_atom": -2.032, "bulk_modulus_gpa": 110.536, "shear_modulus_gpa": 43.748, "failures": [], "structure_from_the_learned_potential": {"cubic_cell_side_angstrom": 10.829, "positions_angstrom": {"In": [[3.371, 10.724, 4.47], [6.16, 10.601, 3.137], [7.963, 5.919, 5.492], [0.036, 7.368, 9.898], [10.343, 3.846, 4.635], [1.849, 0.077, 7.788], [2.125, 5.071, 9.447], [10.075, 10.197, 10.237], [8.993, 9.196, 2.582], [4.098, 1.839, 1.215], [2.656, 7.551, 0.88], [10.685, 6.137, 2.123], [4.896, 5.287, 6.642], [1.413, 2.055, 10.469], [7.14, 1.784, 10.321], [4.447, 3.064, 8.87], [10.328, 2.446, 7.649], [5.664, 8.736, 5.917], [5.667, 7.375, 2.833], [9.58, 9.04, 6.498], [2.562, 5.908, 3.827], [4.904, 4.932, 0.781], [4.908, 2.96, 4.224], [9.702, 3.975, 10.513], [9.458, 1.6, 2.109], [8.055, 7.068, 8.368], [5.032, 0.929, 6.952], [4.875, 7.778, 9.334], [2.523, 8.121, 7.133], [8.068, 1.459, 5.152]], "Mg": [[0.979, 8.554, 4.395], [1.328, 10.178, 1.694], [8.035, 6.484, 0.541], [7.683, 4.195, 2.52], [6.414, 9.51, 0.079], [3.93, 10.432, 10.012], [7.362, 3.369, 7.671], [2.391, 3.246, 6.267], [0.222, 0.451, 5.163], [0.468, 6.058, 6.668], [7.333, 10.317, 8.332]], "O": [[4.525, 0.987, 3.104], [5.562, 9.715, 8.971], [0.323, 0.791, 9.13], [9.458, 7.675, 1.267], [10.816, 2.653, 0.951], [4.536, 7.278, 7.247], [1.508, 10.399, 3.702], [6.858, 7.491, 10.068], [9.683, 8.736, 8.74], [4.812, 9.071, 3.907], [8.908, 5.167, 3.898], [2.541, 0.553, 0.618], [7.457, 8.738, 7.063], [4.302, 8.763, 0.385], [6.58, 5.771, 1.766], [3.893, 6.397, 2.268], [3.847, 6.146, 10.216], [7.004, 5.463, 7.316], [10.118, 1.879, 4.075], [5.512, 0.61, 0.339], [1.005, 8.917, 0.143], [4.455, 3.555, 2.255], [3.724, 4.6, 5.012], [8.697, 2.859, 9.099], [0.586, 3.619, 9.191], [3.22, 4.376, 7.78], [5.5, 3.256, 6.934], [2.702, 9.304, 8.815], [1.168, 6.03, 0.312], [9.864, 8.784, 4.39], [6.946, 2.988, 4.08], [9.264, 5.984, 9.688], [3.829, 9.9, 6.343], [1.15, 1.601, 6.543], [10.237, 10.594, 1.491], [9.484, 6.838, 6.626], [3.132, 3.322, 10.583], [1.798, 7.042, 5.469], [0.641, 4.197, 6.302], [3.65, 1.798, 5.493], [8.818, 3.159, 6.293], [6.896, 8.941, 1.998], [9.139, 4.988, 1.348], [9.363, 0.326, 6.426], [0.891, 4.812, 3.354], [6.311, 0.126, 5.418], [1.311, 6.7, 8.305], [0.916, 9.516, 6.349], [6.701, 1.357, 8.173], [5.922, 3.643, 10.163], [1.442, 7.583, 2.713], [6.218, 6.888, 4.854], [7.891, 2.601, 1.256], [8.032, 10.612, 10.21], [3.588, 1.172, 8.578], [8.139, 0.25, 3.274]]}}, "structure_relaxed_by_dft": {"cubic_cell_side_angstrom": 10.786, "positions_angstrom": {"In": [[3.473, 10.68, 4.416], [6.119, 10.739, 2.511], [7.955, 5.837, 5.425], [0.079, 7.331, 9.881], [10.33, 3.733, 4.621], [1.741, 0.008, 7.79], [2.167, 5.032, 9.407], [9.972, 10.177, 10.202], [8.93, 9.129, 2.618], [4.034, 1.999, 1.326], [2.61, 7.512, 0.914], [10.569, 5.955, 2.142], [4.854, 5.304, 6.604], [1.461, 2.052, 10.378], [7.116, 1.875, 10.324], [4.568, 3.006, 8.808], [10.233, 2.322, 7.597], [5.782, 8.739, 5.795], [5.674, 7.477, 2.722], [9.564, 9.01, 6.541], [2.526, 5.751, 3.771], [4.865, 4.99, 0.817], [4.97, 2.944, 4.447], [9.737, 4.005, 10.357], [9.378, 1.575, 2.132], [8.023, 7.051, 8.306], [4.793, 0.573, 7.212], [4.775, 7.846, 9.261], [2.543, 8.029, 7.063], [7.97, 1.404, 5.153]], "Mg": [[1.006, 8.454, 4.362], [1.296, 10.196, 1.689], [7.979, 6.466, 0.509], [7.584, 4.164, 2.503], [6.527, 9.472, 10.606], [3.824, 10.42, 10.129], [7.325, 3.44, 7.581], [2.386, 3.148, 6.287], [0.26, 0.287, 5.03], [0.479, 5.986, 6.637], [7.382, 10.585, 7.948]], "O": [[4.57, 1.141, 3.184], [5.497, 9.843, 8.821], [0.307, 0.765, 9.122], [9.417, 7.574, 1.342], [10.67, 2.519, 0.819], [4.57, 7.253, 7.206], [1.613, 10.275, 3.659], [6.788, 7.513, 9.96], [9.717, 8.683, 8.742], [5.036, 9.245, 3.755], [8.977, 5.154, 3.827], [2.542, 0.62, 0.725], [7.484, 8.682, 7.056], [4.285, 8.763, 0.412], [6.565, 5.822, 1.763], [3.879, 6.454, 2.294], [3.795, 6.197, 10.195], [7.021, 5.476, 7.266], [10.058, 1.746, 4.091], [5.485, 0.617, 0.506], [1.052, 8.888, 0.186], [4.518, 3.67, 2.385], [3.625, 4.527, 5.038], [8.634, 2.859, 9.026], [0.628, 3.571, 9.087], [3.277, 4.286, 7.787], [5.559, 3.364, 6.659], [2.756, 9.224, 8.769], [1.119, 5.922, 0.306], [9.93, 9.135, 4.426], [6.994, 3.016, 4.1], [9.226, 5.993, 9.637], [3.813, 9.655, 6.209], [1.076, 1.496, 6.468], [10.13, 10.516, 1.495], [9.492, 6.818, 6.512], [3.167, 3.345, 10.587], [1.798, 6.945, 5.422], [0.67, 4.133, 6.269], [3.667, 1.657, 5.66], [8.791, 3.144, 6.236], [6.96, 8.932, 1.738], [9.015, 4.851, 1.262], [9.123, 0.356, 6.74], [0.918, 4.559, 3.236], [6.398, 0.106, 5.954], [1.332, 6.649, 8.266], [0.912, 9.428, 6.348], [6.313, 1.64, 8.361], [5.914, 3.753, 10.193], [1.346, 7.389, 2.737], [6.284, 6.927, 4.736], [7.66, 2.418, 1.437], [7.983, 10.686, 9.957], [3.36, 1.191, 8.719], [7.979, 0.194, 3.338]]}}, "run_times": ["melt and quench on the learned potential PET-MAD-S 1.6 (with VASP's single points, to correct its pressure), 4 runs (102 atoms): 4,597 to 6,919 s each on 16 vCPUs (AMD EPYC, Intel Xeon).", "r²SCAN+rVV10 relaxation in VASP, 6 runs (97 to 102 atoms): 665 to 1,947 s each on 16 vCPUs (AMD EPYC, Intel Xeon).", "r²SCAN response to a field in VASP, 4 runs (97 to 102 atoms): 1,428 to 3,210 s each on 16 vCPUs (AMD EPYC).", "r²SCAN+rVV10 force constants in VASP, 4 runs (97 to 102 atoms): 707 to 1,724 s each on 16 vCPUs (AMD EPYC).", "r²SCAN+rVV10 elastic constants in VASP, 6 runs (97 to 102 atoms): 1,064 to 2,267 s each on 16 vCPUs (AMD EPYC, Intel Xeon).", "HSE06 levels in VASP, 4 runs (97 to 102 atoms): 243 to 336 s each on 16 vCPUs (AMD EPYC).", "r²SCAN optical spectrum in VASP, 4 runs (97 to 102 atoms): 965 to 2,206 s each on 16 vCPUs (AMD EPYC, Intel Xeon).", "melt and quench on the learned potential PET-MAD-S 1.6, 2 runs (97 atoms): 2,292 to 3,904 s each on 16 vCPUs (AMD EPYC, Intel Xeon)."]}